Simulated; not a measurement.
{"formula": "BaO", "space_group": "Fm-3m", "property": "point defect", "of": {"defect": "interstitial Li"}, "method": {"name": "r²SCAN supercell at one k-point, searched from several starting structures in PBEsol, relaxed in VASP, given its energies by single points in our DFT code, corrected for its size, and set against HSE06's band edges", "program": "VASP 6.6.1 for the supercells' structures, with our DFT code for their energies, our DFT code for the band edges and the permittivity, and pydefect 0.10.1 for the correction", "known_error": "This sort of defect wasn't checked systematically, but donors' levels deeper than 0.1 eV were 0.4 eV from measured ones on average, and anion vacancies' 0.6 eV; formation energies were 0.5 eV off for Schottky and Frenkel pairs, nearly all in halides, and a like calculation of neutral oxygen vacancies was 0.8 eV off. All those tests but the oxygen vacancies' had VASP's energies for the supercells, and not our DFT code's. The cells weren't relaxed again in our DFT code, which would usually change the energies only slightly."}, "notes": ["Charges from +1 to −1 were calculated, in a supercell of 54 atoms whose images lie 11.8 Å apart. There, at one mean-value k-point, away from Γ, VASP relaxed four defect structures with PBEsol, and then, with r²SCAN, the best at each charge that the defect held. A relaxation stops, often at its first step in the second functional, once it is predicted to gain under 4 meV more in the first or 8 meV in the second, and that gain is counted. One that runs out of steps may have up to 50 meV left. The size correction (after Kumagai and Oba) uses a static permittivity of 59.", "The remaining notes are on the crystal's structure and ground state.", "The gap in r²SCAN is typically 20 to 30% too narrow, by our tests."], "caution": "Some of these results are doubtful; see the notes after them.", "structure": {"cell": {"a": 5.544}, "sites": [["Ba", "4a", 0, 0, 0], ["O", "4b", 0.5, 0.5, 0.5]], "relaxed_in": "r²SCAN", "starting_structure": "a measured one from the Crystallography Open Database"}, "values": {"host_band_gap_eV": 3.32, "stable_charges": [1, 0], "transition_levels": [{"charges": "+1/0", "above_valence_band_eV": 3.32, "below_conduction_band_eV": 0.0, "kind": "shallow donor"}], "formation_energy_with_fermi_level_at_valence_band_top_eV": {"+1": -1.72, "0": 1.6}, "formation_energy_with_fermi_level_in_mid_gap_eV": -0.06, "growth_for_these_energies": {"favours_the_defect": "most", "chemical_potentials_from_elements_at_0_K_eV": {"Li": -0.24}, "in_equilibrium_with": ["solid Ba₂O from our own calculations", "solid Li₂O from the Materials Project"]}}, "ground_state": {"method": "r²SCAN", "program": "our DFT code", "energy_above_hull_meV_per_atom": 0, "magnetic_order": "none"}, "notes_on_the_results": {"notes": ["Aligned by the mean electrostatic potential, HSE06's valence-band top lies 0.71 eV below r²SCAN's, and its conduction-band bottom 0.29 eV above r²SCAN's, whose gap is 2.32 eV with the supercell's settings. Unless it is said below, a deep level stays put while those edges move, so its depth changes by that edge's shift.", "The formation energies and levels are from single points in our DFT code with r²SCAN, at the same k-point, on the structures that VASP relaxed: the perfect cell's and the defect's at a charge of +1. The elements' energies are our DFT code's too, as the chemical potentials are. The structures, the spins, the orbitals that decide which states count and the band masses are VASP's. So are r²SCAN's own gap and band edges above.", "The level (+1/0) is shallow: no deeper state of its electron was found by a search that began in PBEsol, and a hydrogen-like model with a calculated band mass of 0.47 free-electron masses binds it by under 0.01 eV.", "At a charge of +1, it has 4 O at 2.10 Å.", "From its element at 0 K, whatever else that would form, it costs 0.24 eV less.", "O₂ is taken as no richer than at 1000 K and 1 bar, and all else is at 0 K. With the Fermi level less than 1.72 eV above the valence-band top its energy is below zero, so it would form until it had pushed the Fermi level back.", "Only the nearest neighbours are listed, so longer bonds may be left out. HSE06 often makes so wide a gap too narrow, by a few tenths of an eV or, in the widest, by over 2 eV, so levels may lie further from one edge or both than is given, and one just inside the true gap may be missed. The edges' error also passes into the formation energies of charged states, and of those with a shallow or localised carrier."]}, "run_times": {"this_property": ["Our DFT code, r²SCAN single point, 3 runs: from 3 s (2 atoms, 6×6×6 k-mesh) to 27 s (55 atoms, 1 k-point, charged cell) on 4 vCPUs (Intel Xeon), summing to 36 s.", "Our DFT code, HSE06 single point (2 atoms, 6×6×6 k-mesh): 3 s on 16 vCPUs (AMD EPYC).", "Our DFT code, r²SCAN single point with band energies (2 atoms, 432 k-points, bands at 4 k-points): 3 s on 4 vCPUs (Intel Xeon).", "Our DFT code, r²SCAN DFPT Γ-point phonons, permittivity and Born charges with their ground state (2 atoms, 7×7×7 k-mesh, further k-points of its own for the field's response): 7 s on 4 vCPUs (Intel Xeon).", "pydefect, finite-size charge corrections, 4 runs: 2 to 3 s each on 4 vCPUs, summing to 11 s.", "Its runs, timed or not, include those on the perfect crystal, and any on an element, but not those behind its hull of competing phases."]}}